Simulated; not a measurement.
{"formula": "NaMgAsO4", "space_group": "Pnma", "property": "spin–orbit splittings at the band edges", "method": {"name": "r²SCAN with spin–orbit coupling", "program": "dft", "known_error": "In our tests on 11 semiconductors with no atom heavier than tellurium, r²SCAN's split-off energies were typically 5% under the measured ones (in Carrier and Wei, arXiv:cond-mat/0403409), while its gaps are usually too narrow, and its spin splittings have had only one test against measurement (Sakano et al., arXiv:1205.3005)."}, "notes": ["The bands, and so the gap, were made self-consistent with spin–orbit coupling, with no atom moved.", "The crystal has an inversion, which with time reversal keeps every level twofold, so no band's spins are split.", "Coordinates of k are in the reciprocal axes of the conventional cell.", "The remaining notes are on the crystal's structure and ground state.", "The gap in r²SCAN is typically 20 to 30% too narrow, by our tests."], "values": {"r²SCAN_gap_without_the_coupling_eV": 4.43, "r²SCAN_gap_with_the_coupling_eV": 4.43, "valence_top_at": "near k = (0, 0, 0.33)", "conduction_bottom_at": "Γ", "valence_spin_splitting_meV": 0, "valence_spin_splitting_coefficient_α_eV_Å": 0, "conduction_spin_splitting_meV": 0, "conduction_spin_splitting_coefficient_α_eV_Å": 0}, "structure": {"cell": {"a": 10.582, "b": 6.193, "c": 5.097}, "sites": [["Na", "4a", 0, 0, 0], ["Mg", "4c", 0.2211, 0.25, 0.4954], ["As", "4c", 0.3945, 0.25, 0.9451], ["O", "4c", 0.0459, 0.25, 0.6617], ["O", "4c", 0.3858, 0.25, 0.2728], ["O", "8d", 0.1796, 0.5397, 0.2935]], "relaxed_in": "r²SCAN", "starting_structure": "a guess, made by putting other elements into another crystal's structure, and relaxing or resizing it with learned potentials"}, "ground_state": {"method": "r²SCAN", "program": "dft", "energy_above_hull_meV_per_atom": 0, "magnetic_order": "none"}, "notes_on_the_results": {"notes": ["Without the coupling, neither edge is a threefold level that lies clear of the other bands, so no split-off energy is given."]}, "run_times": {"this_property": ["r²SCAN+SOC single point with band energies (28 atoms, 36 k-points, with a search for the band edges over many further k-points): 22 s on 16 vCPUs (Intel Xeon)."]}}